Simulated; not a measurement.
{"formula": "YAu2In", "space_group": "Fm-3m", "property": "surface energy and work function", "of": {"face": "(1 0 0)", "terminations": ["YIn, with 2 Au at 1.74 Å beneath it as cut", "2 Au, with YIn at 1.74 Å beneath it as cut"]}, "method": {"name": "r²SCAN on a slab", "program": "dft", "known_error": "In our r²SCAN tests, work functions were 0.2 eV too low on average and up to 0.7 (37 faces of 16 crystals), and five elements' mean surface energies within 21% of measurement; compounds' are untested."}, "notes": ["The surface stress is rough: in our test on one face of a metal, it went from 0.8 to 1.9 N/m with the mesh and the thickness.", "The cut breaks 16.6 Au–In (3.01 Å), 16.6 Y–Au (3.01 Å), 8.3 Au–Au (3.48 Å) and 8.3 Y–In (3.48 Å) bonds per nm², for the two new faces together.", "The slab's two sides differ, so its energy and stress are their means, and any pair of numbers is in the order of the terminations.", "The slab is bare and stoichiometric. A learned potential (PET-OMat) chose its cut and starting positions, from which r²SCAN relaxed it, with its middle held. A reconstruction may have been missed, and no other thickness was tried.", "The values leave out spin–orbit coupling."], "structure": {"cell": {"a": 6.951}, "sites": [["Y", "4a", 0, 0, 0], ["Au", "8c", 0.25, 0.25, 0.25], ["In", "4b", 0.5, 0.5, 0.5]], "relaxed_in": "r²SCAN", "starting_structure": "a measured one from the Crystallography Open Database", "slab": {"atoms": 16, "thickness_A": 13.9, "surface_cell": {"a": 4.92, "b": 4.92, "gamma": 90.0}}}, "values": {"mean_surface_energy_J_per_m2": 1.21, "work_function_eV": [3.49, 4.58], "mean_tensile_surface_stress_averaged_over_directions_N_per_m": 1.4, "outer_atoms_move_out_from_slab_middle_A": [{"Y": -0.06, "In": 0.02}, {"Au": -0.1}]}, "ground_state": {"method": "r²SCAN", "program": "dft", "energy_above_hull_meV_per_atom": 0, "magnetic_order": "none"}, "notes_on_the_results": {"notes": ["Another cut of this face gives 1.21 J/m²."]}, "run_times": {"this_property": ["The learned potential PET-OMat, first guess at the structure, which DFT may not use (4 atoms): 12 s on 4 vCPUs (AMD EPYC).", "The learned potential PET-OMat, screening and relaxations of candidate slabs, 3 runs (at most 112 atoms): from 24 s (1 face) to 79 s (8 faces) on 16 vCPUs, summing to 2.1 min.", "r²SCAN relaxation in a fixed cell, 5 runs (cell with vacuum): from 20 s (16 atoms, 64 k-points, 4 steps) to 54 s (32 atoms, 40 k-points, 5 steps) on 16 vCPUs (AMD EPYC), summing to 2.5 min.", "r²SCAN single point, 5 runs: from 18 s (16 atoms, 121 k-points, cell with vacuum) to 41 s (32 atoms, 77 k-points, cell with vacuum) on 16 vCPUs (AMD EPYC), summing to 2.3 min.", "r²SCAN single point, 4 runs: from 30 s (4 atoms, 2,057 k-points) to 58 s (4 atoms, 2,376 k-points) on 4 vCPUs (AMD EPYC), summing to 2.6 min.", "Together these used 2.0 vCPU-hours.", "These runs were for 5 cuts of its faces together."]}}